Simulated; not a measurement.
{"formula": "Fe3Pd2Pt", "space_group": "Cmmm", "property": "magnetic moments under pressure", "method": {"name": "r²SCAN, from cells of slightly less and more volume with the shape and atoms relaxed, at 0 K", "program": "dft", "known_error": "In our tests of r²SCAN on three strongly magnetic metals, the net moment's fall with pressure was within 12% of the measured one in two of them, but three times too small in YFe₂, and in 29 crystals whose d ln m/d ln V was 1 or more, another meta-GGA found no magnetic order in half, and typically differed by a factor of two in the rest."}, "notes": ["The values leave out spin–orbit coupling.", "The remaining notes are on the crystal's structure and ground state.", "r²SCAN puts the magnetic metals Cr, Fe and Co too low in energy beside many of their compounds, so one that has been made can seem unstable, most of all where that element is among its competing phases.", "r²SCAN can give a metal moments that are too large, or that the real one lacks, and can choose the wrong order."], "values": {"log_moment_slope_with_log_volume": 0.34, "hydrostatic_bulk_modulus_GPa": 191}, "structure": {"cell": {"a": 3.846, "b": 11.532, "c": 3.723}, "sites": [["Fe", "2a", 0, 0, 0], ["Fe", "4i", 0, 0.3342, 0], ["Pd", "4j", 0, 0.1678, 0.5], ["Pt", "2c", 0.5, 0, 0.5]], "relaxed_in": "r²SCAN", "starting_structure": "a calculated one from the Alexandria database"}, "ground_state": {"method": "r²SCAN", "program": "dft", "energy_above_hull_meV_per_atom": 9, "magnetic_order": "ferromagnetic"}, "notes_on_the_results": {"notes": ["With 2% less and more volume (steps of 0.02 in ln V), and the shape and atoms relaxed, in the same magnetic order, the pressure changes by +4.00 and −3.65 GPa, which is a bulk modulus of 191 GPa. Each 1% of volume changes a by 0.35%, b by 0.34% and c by 0.32%.", "The integral of the spin density's size, which is 1.94 μB per atom, changes by −0.73% when squeezed and by +0.65% when stretched, so d ln m/d ln V is 0.34. The net moment changes by −0.072 and +0.060 μB per formula unit."]}, "run_times": {"this_property": ["r²SCAN relaxation in a fixed cell, 6 runs (6 atoms, 972 k-points, spin-polarised): from 13 s (1 step) to 25 s (3 steps) on 16 vCPUs (AMD EPYC), summing to 2.2 min."]}}